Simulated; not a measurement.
{"formula": "Sr2GaGeSe5", "space_group": "Cmc2_1", "property": "Bader charges", "method": {"name": "r²SCAN+rVV10, with Bader's analysis of the density", "program": "our DFT code", "known_error": "In our tests on over 100 crystals, our DFT code's and VASP's mean charges of an element differed by 0.01 e in the median, and by about 0.3 e at most, in perchlorates, where our DFT code's match a calculation with all the electrons."}, "notes": ["Sites are numbered by element in the order of the structure's list, and are given only where an element's atoms differ by 0.05 e or more.", "A Bader charge is not an oxidation state: in a salt it's usually smaller, and in an alloy it also counts how the atoms share the space.", "Our own script averages the atoms' charges, and gives any maximum of the density on a bond between two like atoms of a non-metal or metalloid to those atoms.", "Electrons between the atoms, as in an electride, count as an atom's unless the density has a maximum there."], "caution": "The crystal's structure or ground state is in some doubt; see the notes after the results.", "values": {"mean_charges_e": {"Sr": 1.51, "Ga": 1.05, "Ge": 0.84, "Se": -0.98}, "charges_of_unlike_sites_e": {"Se1": -0.89, "Se2": -0.92, "Se3": -0.84, "Se4": -1.1, "Se5": -1.15}, "mean_basin_volumes_Å3": {"Sr": 19.0, "Ga": 14.2, "Ge": 16.7, "Se": 32.1}}, "structure": {"cell": {"a": 3.999, "b": 18.629, "c": 12.335}, "sites": [["Sr", "4a", 0, 0.1113, 0], ["Sr", "4a", 0, 0.1235, 0.3791], ["Ga", "4a", 0, 0.4339, 0.2341], ["Ge", "4a", 0, 0.2251, 0.6567], ["Se", "4a", 0, 0.0453, 0.6253], ["Se", "4a", 0, 0.2786, 0.0136], ["Se", "4a", 0, 0.3106, 0.305], ["Se", "4a", 0, 0.3546, 0.6861], ["Se", "4a", 0, 0.4978, 0.4001]], "relaxed_in": "r²SCAN+rVV10", "starting_structure": "a calculated one from the Alexandria database"}, "ground_state": {"method": "r²SCAN+rVV10", "program": "our DFT code", "energy_above_hull_meV_per_atom": 79, "magnetic_order": "ferromagnetic", "kind_of_order_is_decided_in_this_method": false}, "notes_on_the_results": {"notes": ["The remaining notes are on the crystal's structure and ground state.", "The magnetic order is undecided, since the lowest states are too close to rank with confidence. DFT often gives a metal weak moments that the real one lacks, so this one's may not be real."]}, "run_times": {"this_property": ["Our DFT code, r²SCAN+rVV10 single point with Bader charges (18 atoms, 240 k-points, spin-polarised): 3.0 min on 16 vCPUs (AMD EPYC)."]}}